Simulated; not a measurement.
{"formula": "Ca4SiN4", "space_group": "P2_1/c", "property": "surface energy and band edges", "of": {"face": "(1 0 -1)", "termination": "Si, with N at 0.10 Å beneath it as cut"}, "method": {"name": "r²SCAN on a slab, with HSE06 for the band edges that are marked so", "program": "dft", "known_error": "In our tests on ten faces, ionisation energies were on average 0.4 eV off in HSE06 and 0.8 in r²SCAN, and up to 1.1 and 1.7 too low (MgO), and seven faces' affinities 0.3 and 0.4 eV off on average, and up to 0.9 and 1.2; the surface energy is untested."}, "notes": ["The band edges are the crystal's own, and leave out the face's states in the gap.", "The cut breaks 12.5 Ca–N (2.48 to 2.64 Å) and 3.1 Si–N (1.77 Å) bonds per nm², besides 3.1 Ca–N (3.08 Å) contacts, for the two new faces together.", "The slab is bare and stoichiometric. A learned potential (PET-OMat) chose its cut and starting positions, from which r²SCAN relaxed it, with its middle held. A reconstruction may have been missed.", "The remaining notes are on the crystal's structure and ground state.", "The gap in r²SCAN is typically 20 to 30% too narrow, by our tests."], "caution": "The crystal's structure or ground state is in some doubt; see the notes after the results.", "values": {"surface_energy_J_per_m2": 1.23, "ionisation_energy_eV": 3.97, "electron_affinity_eV": 2.12, "ionisation_energy_hse06_eV": 4.36, "electron_affinity_hse06_eV": 1.89, "gap_at_face_eV": 1.71, "empty_surface_states_below_conduction_bottom_eV": 0.14, "tensile_surface_stress_averaged_over_directions_N_per_m": -0.8, "outer_atoms_move_out_from_slab_middle_A": {"Si": -0.47}}, "structure": {"cell": {"a": 9.138, "b": 5.958, "c": 10.952, "beta": 116.29}, "sites": [["Ca", "4e", 0.0459, 0.0805, 0.3787], ["Ca", "4e", 0.149, 0.0776, 0.154], ["Ca", "4e", 0.3548, 0.6514, 0.2317], ["Ca", "4e", 0.4194, 0.244, 0.4563], ["Si", "4e", 0.233, 0.6464, 0.4516], ["N", "4e", 0.0941, 0.7458, 0.5114], ["N", "4e", 0.1626, 0.0684, 0.8256], ["N", "4e", 0.3001, 0.621, 0.8885], ["N", "4e", 0.3984, 0.5306, 0.6047]], "relaxed_in": "r²SCAN", "starting_structure": "a measured one from the Crystallography Open Database", "slab": {"atoms": 108, "thickness_A": 25.1, "surface_cell": {"a": 5.96, "b": 10.71, "gamma": 90.0}}}, "ground_state": {"method": "r²SCAN", "program": "dft", "energy_above_hull_meV_per_atom": 0, "magnetic_order": "none"}, "notes_on_the_results": {"notes": ["Another cut of this face gives 1.38 J/m².", "The remaining notes are on the crystal's structure and ground state.", "Learned potentials relaxed some other structures of this formula and put them higher, and DFT didn't calculate them, so one may still be lower."]}, "run_times": {"this_property": ["The learned potential PET-OMat, first guess at the structure, which DFT may not use (36 atoms): 9 s on 4 vCPUs (AMD EPYC).", "The learned potential PET-OMat, screening and relaxations of candidate slabs, 4 runs: from 92 s (at most 128 atoms, 1 face) to 7.7 min (at most 128 atoms, 13 faces) on 16 vCPUs, summing to 16 min.", "r²SCAN relaxation in a fixed cell (72 atoms, 6 k-points, cell with vacuum, 6 steps): 77 s on 16 vCPUs (AMD EPYC).", "r²SCAN single point, 3 runs: from 28 s (36 atoms, 24 k-points) to 3.7 min (72 atoms, 20 k-points, cell with vacuum) on 4 vCPUs, summing to 4.6 min.", "r²SCAN relaxation in a fixed cell, 7 runs (cell with vacuum): from 38 s (72 atoms, 6 k-points, 6 steps) to 1.7 min (108 atoms, 12 k-points, 4 steps) on 16 vCPUs (AMD EPYC), summing to 6.9 min.", "r²SCAN single point, 11 runs (cell with vacuum): from 20 s (72 atoms, 6 k-points) to 1.8 min (108 atoms, 20 k-points) on 16 vCPUs (AMD EPYC), summing to 7.9 min.", "r²SCAN single point (36 atoms, 24 k-points): 35 s on 4 vCPUs (AMD EPYC).", "r²SCAN single point with band energies, 5 runs: from 10 s (36 atoms, 24 k-points, bands at 1 k-point) to 3.1 min (108 atoms, 20 k-points, bands at 18 k-points, cell with vacuum) on 16 vCPUs (AMD EPYC), summing to 10 min.", "r²SCAN single point with band energies (36 atoms, 18 k-points, bands at 1 k-point): 21 s on 4 vCPUs (AMD EPYC).", "HSE06 single point (36 atoms, 24 k-points): 36 s on 32 vCPUs (Intel Xeon).", "HSE06 single point, 4 runs (72 atoms, 6 k-points, cell with vacuum): 2.0 to 2.9 min each on 16 vCPUs (AMD EPYC), summing to 10 min.", "Together these used 15 vCPU-hours.", "These runs were for 4 cuts of its faces together."]}}